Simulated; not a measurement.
{"material": "amorphous SiO₂/largely crystalline HfO₂ with an oxide layer of 75% La and 25% Ba", "family": "dipole layers between amorphous silica and largely crystalline hafnia", "design": {"dopant": "La", "codopant": "Ba", "share": 25}, "added_cations_1e14_per_cm2": {"Ba": 1.81, "La": 5.44}, "method": "Learned potentials made this structure. NEP89 quenched the two films, and PET-MAD relaxed them, and then, with every mass set to 25 u, melted the middle of the stack at 5000 K, held it at 3200 K for 4.5 ps, cooled it to 1400 K in 9 ps and then to 100 K, and relaxed it. r²SCAN at 500 eV (PAW, Γ point, dipole correction) then relaxed it for up to 12 steps, towards 0.12 eV/Å. Atoms tagged 0 stayed where the potentials put them, and those tagged 2 moved as one body. The undoped stacks' and crystalline oxides' values were calculated beforehand in the DFT code, with the same PAW files. A threshold shift is the vacuum step of a blank, which is the same stack with a layer of HfO₂, less this stack's.", "check_against_measurements": "This method missed its check: for six elements, differences between mean shifts were 0.32 V off, where 0.25 was allowed and predicting no change gives 0.44. That supports a large change's direction, and not its size. The other quantities are unchecked. No measured shift was compared for Ba.", "limits": "There is no silicon channel, gate metal or fixed charge, and the layer was put at the interface by hand. The potentials have no explicit long-range electrostatics. PET-MAD's energies favour large dipoles more than r²SCAN's do, so it probably exaggerates differences between layers. The slab's free faces can set its gap. The melt's height is fixed by an assumed volume for each oxide, which the added thickness mostly repeats.", "note": "This is one small glass. Its step scatters from glass to glass by 0.6 to 1.2 V, depending on the layer, so only the mean of many is a prediction. A state's shares are as the DFT code divides it among the atoms, and another division would give other shares.", "zero_of_the_shifts": "The blank only adds HfO₂ to HfO₂, which should shift nothing, yet its vacuum step lies 0.26 ± 0.05 V from that of the stack with no layer, for an unknown cause. So the zero of these shifts is unsure by about that much, and those from the blank were mostly more negative than the measured ones.", "threshold_shift_of_all_cells_V": {"mean": -0.888, "standard_error": 0.074, "cells": 128, "mean_from_the_stack_with_no_layer": -0.624}, "r2SCAN": {"vacuum_step_hafnia_less_silica_eV": -0.747, "slab_gap_eV": 3.505, "highest_filled_state_shares": {"O": 0.86, "Si": 0.0, "Hf": 0.01, "La": 0.11, "Ba": 0.02}, "lowest_empty_state_shares": {"O": 0.39, "Si": 0.0, "Hf": 0.61, "La": 0.0, "Ba": 0.0}, "threshold_shift_V": -0.648, "largest_force_left_eV_per_angstrom": 0.072, "dopants": {"Ba": {"effective_coordination_number": 5.77, "oxygen_bond_angstrom": 2.745, "share_of_its_oxygens_on_Si": 0.31, "share_of_its_oxygens_on_Hf": 0.54}, "La": {"effective_coordination_number": 4.38, "oxygen_bond_angstrom": 2.362, "share_of_its_oxygens_on_Si": 0.3, "share_of_its_oxygens_on_Hf": 0.55}}, "Si_O_Si_bridges": 45, "oxygens_on_one_Si": 6, "O_O_bonds": 0}, "structure_from_the_learned_potentials": {"cell_angstrom": [10.5, 10.5, 29.0], "elements": "O O Si O Si O O O O O Si Si O O O O O O O Si O O Si O O O O O Si O O O O Si O Si O Si O O Si O O O Si O O O Si O Si Si Si Si Si O O O O O O O O O Si Si Si Si O Si O Si O O O Hf O O O O O O O Hf Hf O O O O O Hf Hf O O O O O O Hf Hf O O Hf O Hf O O Hf Hf O Hf Hf O O Hf O Hf O O Hf O O O O O O Hf O Hf O O Hf O O O Hf O Hf Hf O O Hf Hf O O La La O La O Ba La Ba O O O O La O O La O O", "tags": "1110110010000111110001001100101010111010100110110100000000110000011111112122121211122221112122111121111112211221122212222121222211221112112221121111111111111111111", "positions_angstrom": [[3.46, 5.371, 11.605], [10.222, 4.666, 9.324], [1.34, 0.686, 9.13], [2.556, 7.418, 8.511], [0.999, 2.597, 12.963], [7.439, 1.671, 13.236], [2.048, 0.667, 7.684], [3.734, 3.728, 5.75], [1.298, 9.621, 9.636], [0.396, 8.59, 7.466], [4.088, 7.032, 8.161], [5.14, 9.681, 6.631], [4.251, 5.845, 7.073], [3.911, 9.172, 14.116], [3.429, 10.072, 11.614], [7.848, 4.259, 12.478], [0.065, 7.381, 9.602], [7.84, 8.007, 12.698], [7.866, 5.01, 7.361], [4.957, 4.532, 6.435], [5.914, 10.472, 7.833], [8.305, 10.488, 8.866], [1.022, 4.642, 8.324], [4.654, 8.32, 7.371], [4.301, 2.105, 11.825], [6.786, 8.987, 10.192], [7.579, 8.41, 7.662], [7.849, 2.363, 8.101], [8.58, 1.419, 12.169], [9.134, 9.117, 5.589], [2.278, 1.423, 10.196], [1.551, 3.405, 7.412], [7.12, 4.303, 9.75], [1.189, 8.236, 8.814], [8.582, 10.263, 11.897], [10.133, 5.997, 10.278], [4.404, 7.7, 12.039], [7.139, 3.821, 8.181], [0.829, 5.908, 11.41], [9.204, 5.132, 5.218], [2.036, 4.849, 11.037], [6.347, 9.361, 5.556], [3.873, 10.435, 5.958], [2.22, 4.854, 9.411], [3.045, 1.158, 11.622], [7.524, 7.031, 5.475], [6.027, 5.707, 11.632], [10.393, 1.441, 9.008], [2.306, 0.413, 6.1], [2.002, 1.31, 12.893], [7.704, 5.474, 5.813], [7.001, 9.549, 8.656], [0.225, 5.644, 5.606], [2.143, 3.384, 5.87], [7.676, 8.526, 6.036], [5.615, 3.677, 7.652], [6.231, 4.824, 5.406], [2.024, 1.841, 5.367], [4.783, 6.669, 9.562], [8.385, 1.996, 10.646], [0.423, 7.21, 5.15], [0.58, 5.734, 7.2], [1.295, 9.807, 5.434], [1.266, 4.502, 5.041], [0.193, 8.676, 5.875], [4.657, 6.403, 11.149], [7.476, 5.056, 11.152], [8.762, 1.484, 9.159], [8.651, 6.148, 10.834], [7.283, 9.224, 11.79], [1.538, 3.491, 11.682], [4.39, 9.247, 12.604], [9.223, 6.782, 22.124], [0.759, 2.96, 19.505], [7.473, 9.535, 23.898], [5.726, 8.246, 23.518], [0.7, 8.682, 15.232], [2.228, 4.262, 21.934], [9.82, 7.348, 17.844], [3.977, 1.852, 23.956], [7.977, 8.48, 19.34], [2.506, 4.999, 18.24], [4.23, 2.931, 19.786], [9.229, 3.004, 23.522], [0.475, 0.418, 22.424], [5.731, 4.254, 21.937], [0.479, 1.852, 23.951], [7.228, 0.228, 20.338], [3.978, 8.204, 19.761], [3.613, 7.239, 16.47], [9.224, 8.247, 23.516], [9.142, 10.233, 19.529], [3.97, 9.536, 23.892], [7.474, 7.095, 23.944], [3.912, 0.34, 20.317], [0.536, 10.332, 20.233], [3.995, 5.504, 20.326], [7.334, 5.69, 20.201], [7.475, 5.663, 22.418], [9.2, 3.376, 19.852], [9.021, 1.643, 18.936], [1.749, 7.619, 18.574], [5.986, 8.861, 19.778], [7.083, 2.974, 20.013], [2.451, 9.536, 19.752], [3.972, 7.097, 23.944], [3.975, 4.292, 23.89], [2.432, 3.929, 19.947], [0.618, 8.811, 17.146], [0.471, 9.538, 23.888], [3.973, 5.665, 22.418], [4.957, 3.502, 16.43], [5.982, 2.131, 17.708], [7.479, 1.85, 23.959], [3.976, 0.418, 22.43], [0.477, 4.293, 23.885], [3.868, 6.676, 18.312], [5.729, 9.505, 21.939], [2.226, 6.785, 22.12], [5.729, 3.0, 23.524], [2.228, 1.532, 22.136], [9.357, 2.54, 15.882], [5.725, 6.779, 22.128], [6.308, 9.908, 15.699], [2.222, 9.508, 21.934], [9.227, 4.257, 21.934], [2.228, 3.004, 23.52], [5.728, 1.529, 22.143], [5.66, 1.437, 19.512], [9.158, 4.838, 18.52], [9.226, 1.533, 22.138], [7.477, 0.416, 22.431], [0.699, 5.416, 20.322], [3.651, 2.029, 16.199], [5.175, 4.921, 17.918], [2.224, 8.249, 23.513], [9.653, 10.058, 17.565], [5.751, 4.496, 19.817], [0.474, 5.667, 22.412], [7.48, 4.291, 23.892], [9.219, 9.508, 21.938], [7.917, 6.621, 18.295], [0.553, 5.837, 18.364], [0.476, 7.097, 23.94], [5.55, 10.171, 18.43], [2.135, 5.699, 14.975], [7.69, 1.144, 16.287], [7.712, 6.158, 16.401], [10.178, 8.147, 13.218], [1.07, 3.51, 14.266], [1.066, 2.211, 16.899], [9.056, 4.546, 15.049], [6.061, 7.452, 14.911], [10.418, 6.253, 14.009], [6.567, 3.181, 15.344], [5.91, 7.294, 18.442], [2.124, 10.105, 17.817], [4.191, 10.245, 16.212], [0.593, 5.076, 16.495], [4.245, 4.625, 14.884], [5.73, 3.239, 13.136], [10.028, 1.948, 12.688], [5.925, 9.782, 12.49]]}, "structure_after_r2SCAN": {"cell_angstrom": [10.5, 10.5, 29.0], "elements": "O O Si O Si O O O O O Si Si O O O O O O O Si O O Si O O O O O Si O O O O Si O Si O Si O O Si O O O Si O O O Si O Si Si Si Si Si O O O O O O O O O Si Si Si Si O Si O Si O O O Hf O O O O O O O Hf Hf O O O O O Hf Hf O O O O O O Hf Hf O O Hf O Hf O O Hf Hf O Hf Hf O O Hf O Hf O O Hf O O O O O O Hf O Hf O O Hf O O O Hf O Hf Hf O O Hf Hf O O La La O La O Ba La Ba O O O O La O O La O O", "tags": "1110110010000111110001001100101010111010100110110100000000110000011111112122121211122221112122111121111112211221122212222121222211221112112221121111111111111111111", "positions_angstrom": [[3.486, 5.299, 11.566], [10.222, 4.643, 9.318], [1.302, 0.686, 9.105], [2.556, 7.418, 8.511], [1.009, 2.457, 12.879], [7.473, 1.624, 13.219], [2.048, 0.667, 7.684], [3.734, 3.728, 5.75], [1.257, 9.629, 9.625], [0.396, 8.59, 7.466], [4.088, 7.032, 8.161], [5.14, 9.681, 6.631], [4.251, 5.845, 7.073], [3.7, 9.161, 13.931], [3.455, 10.035, 11.381], [7.865, 4.233, 12.455], [0.08, 7.359, 9.597], [7.678, 7.927, 12.644], [7.866, 5.01, 7.361], [4.957, 4.532, 6.435], [5.914, 10.472, 7.833], [8.31, 10.468, 8.859], [1.022, 4.642, 8.324], [4.654, 8.32, 7.371], [4.358, 2.057, 11.623], [6.73, 8.956, 10.157], [7.579, 8.41, 7.662], [7.849, 2.363, 8.101], [8.575, 1.318, 12.13], [9.134, 9.117, 5.589], [2.241, 1.463, 10.13], [1.551, 3.405, 7.412], [7.14, 4.31, 9.742], [1.189, 8.236, 8.814], [8.513, 10.171, 11.851], [10.153, 5.975, 10.27], [4.375, 7.658, 11.96], [7.139, 3.821, 8.181], [0.857, 5.881, 11.389], [9.204, 5.132, 5.218], [2.046, 4.805, 11.02], [6.347, 9.361, 5.556], [3.873, 10.435, 5.958], [2.226, 4.843, 9.396], [3.091, 1.121, 11.478], [7.524, 7.031, 5.475], [6.034, 5.673, 11.619], [10.368, 1.448, 8.968], [2.306, 0.413, 6.1], [2.101, 1.253, 12.788], [7.704, 5.474, 5.813], [7.001, 9.549, 8.656], [0.225, 5.644, 5.606], [2.143, 3.384, 5.87], [7.676, 8.526, 6.036], [5.615, 3.677, 7.652], [6.231, 4.824, 5.406], [2.024, 1.841, 5.367], [4.802, 6.618, 9.532], [8.339, 1.949, 10.634], [0.423, 7.21, 5.15], [0.58, 5.734, 7.2], [1.295, 9.807, 5.434], [1.266, 4.502, 5.041], [0.193, 8.676, 5.875], [4.663, 6.348, 11.114], [7.496, 5.051, 11.146], [8.745, 1.471, 9.149], [8.677, 6.144, 10.84], [7.187, 9.177, 11.759], [1.521, 3.464, 11.669], [4.31, 9.221, 12.474], [8.927, 6.619, 21.937], [0.461, 2.836, 19.339], [7.178, 9.372, 23.711], [5.43, 8.083, 23.331], [0.398, 8.762, 15.082], [1.932, 4.099, 21.747], [9.541, 7.205, 17.626], [3.682, 1.689, 23.77], [7.701, 8.333, 19.149], [2.232, 4.864, 18.065], [3.932, 2.778, 19.608], [8.934, 2.84, 23.335], [0.179, 0.255, 22.236], [5.436, 4.091, 21.75], [0.183, 1.689, 23.764], [6.932, 0.067, 20.156], [3.711, 8.056, 19.58], [3.324, 7.058, 16.283], [8.928, 8.084, 23.329], [8.852, 10.086, 19.364], [3.675, 9.373, 23.705], [7.179, 6.931, 23.758], [3.622, 0.175, 20.135], [0.248, 10.186, 20.051], [3.713, 5.353, 20.142], [7.006, 5.563, 20.014], [7.179, 5.5, 22.231], [8.899, 3.226, 19.681], [8.724, 1.493, 18.768], [1.474, 7.479, 18.402], [5.703, 8.716, 19.577], [6.807, 2.821, 19.886], [2.161, 9.365, 19.579], [3.677, 6.933, 23.757], [3.68, 4.128, 23.703], [2.149, 3.783, 19.761], [0.333, 8.7, 16.988], [0.175, 9.374, 23.702], [3.678, 5.502, 22.231], [4.771, 3.377, 16.273], [5.748, 2.033, 17.58], [7.184, 1.687, 23.772], [3.68, 0.255, 22.243], [0.181, 4.13, 23.698], [3.59, 6.537, 18.143], [5.433, 9.342, 21.752], [1.93, 6.621, 21.933], [5.434, 2.837, 23.338], [1.932, 1.369, 21.949], [9.172, 2.356, 15.723], [5.429, 6.615, 21.941], [6.049, 9.784, 15.558], [1.927, 9.345, 21.747], [8.932, 4.094, 21.748], [1.932, 2.841, 23.333], [5.433, 1.366, 21.956], [5.371, 1.287, 19.352], [8.857, 4.707, 18.364], [8.93, 1.37, 21.951], [7.181, 0.252, 22.244], [0.415, 5.282, 20.146], [3.427, 1.95, 16.059], [4.905, 4.8, 17.749], [1.928, 8.085, 23.326], [9.362, 9.917, 17.412], [5.466, 4.328, 19.64], [0.179, 5.504, 22.225], [7.184, 4.128, 23.706], [8.924, 9.344, 21.75], [7.634, 6.484, 18.105], [0.263, 5.7, 18.196], [0.18, 6.934, 23.753], [5.264, 10.049, 18.25], [1.954, 5.446, 14.884], [7.482, 0.999, 16.137], [7.454, 6.011, 16.216], [10.015, 8.025, 13.111], [0.988, 3.295, 14.225], [0.825, 2.009, 16.772], [8.875, 4.399, 14.952], [5.778, 7.311, 14.82], [10.332, 6.128, 13.938], [6.402, 3.048, 15.228], [5.631, 7.193, 18.194], [1.854, 9.974, 17.655], [3.933, 10.16, 16.054], [0.32, 4.866, 16.376], [4.153, 4.486, 14.673], [5.696, 3.188, 13.019], [10.088, 1.744, 12.538], [5.843, 9.773, 12.441]]}, "run_times": ["melt and quench of 2 cells with the learned potential PET-MAD, 64 runs (163 atoms): 2,052 to 6,384 s each on 4 vCPUs (AMD EPYC, Intel Xeon).", "r²SCAN relaxation, 128 runs (163 atoms): 150 to 1,364 s each on 16 vCPUs (AMD EPYC, Intel Xeon).", "HSE06 single point, 4 runs (163 atoms): 572 to 714 s each on 16 vCPUs (AMD EPYC)."]}